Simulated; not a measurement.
{"formula": "RbV2Br6", "space_group": "C2/m", "property": "orbital make-up of the electronic states", "method": {"name": "r²SCAN+U+rVV10 (U = 1 eV on V), with Löwdin's projections of the states", "program": "our DFT code", "known_error": "In our tests on eleven compounds of Cr to Ni, VASP's U, which acts on other orbitals than our DFT code's, gave the d states 1 to 9 points more of the valence edge, in one made the lowest empty state another band's, and moved the d states' centre up by up to 0.4 eV and the anion's p down by up to 0.6 in the five where those were compared, while another choice of orbitals often changes a share by 10 to 60% of itself."}, "notes": ["Our DFT code projects the states on free atoms' orbitals, made orthogonal by Löwdin's method, and our own script averages over energy, so counts and shares are approximate.", "A shell's centre is the mean energy of the middle 80% of its filled states, over all its element's atoms, and its marks are the means around their 10% and 90% points. Its count includes its share of the bonds, so a formally empty shell has one too.", "Energies are from the Fermi level, and states are counted down to −17 eV. A shell may have gaps between its marks, so its centre is a mean and needn't be a level. Weight in a distant band can pull a mark far out, and the centre too.", "The U lowers the filled states of the shell that it acts on and raises the empty ones, so these figures depend on its size.", "Densities of states are of both spins, and are converged to about 5%, except beside narrow peaks and in dips. Those at the Fermi level are averaged over about 0.1 eV, so beside a steep edge they take in its tail.", "The empty d shell of Rb isn't projected on, though those of Ca, Sr and Ba are. So the other atoms' figures take in part of that weight, and can read up to about a fifth higher than they would beside one of those three.", "The rest of the states lies in shells that aren't named, such as most elements' outer s, or in no orbital, as between the atoms. Most metals' empty p shells aren't projected on, so their neighbours' counts and shares take in part of that weight.", "These states are calculated without spin–orbit coupling, which would split Br 4p and Rb 4p.", "The remaining notes are on the crystal's structure and ground state.", "r²SCAN+U+rVV10 can choose the wrong magnetic order, or give one to a crystal that really has none.", "With a U, an order of the d orbitals can distort a crystal far more than it really does."], "caution": "The crystal's structure or ground state is in some doubt; see the notes after the results.", "structure": {"cell": {"a": 6.68, "b": 11.587, "c": 7.568, "beta": 90.44}, "sites": [["Rb", "2a", 0, 0, 0], ["V", "4h", 0, 0.3329, 0.5], ["Br", "4i", 0.373, 0, 0.3018], ["Br", "8j", 0.183, 0.1827, 0.6947]], "relaxed_in": "r²SCAN+U+rVV10 (U = 1 eV on V)", "starting_structure": "a calculated one from the Alexandria database"}, "values": {"filled_shells": {"Rb 4p": {"electrons_per_atom": 6.0, "centre_eV": -10.7, "lower_mark_eV": -10.7, "upper_mark_eV": -10.7}, "V 3d": {"electrons_per_atom": 3.5, "centre_eV": -1.77, "lower_mark_eV": -4.1, "upper_mark_eV": -0.3}, "Br 4p": {"electrons_per_atom": 5.5, "centre_eV": -3.05, "lower_mark_eV": -4.4, "upper_mark_eV": -1.9}}, "states_at_the_fermi_level_per_eV_per_atom": 0.41, "mean_states_per_eV_per_atom_in_ranges_from_the_fermi_level": {"−1.5 to 0 eV": 0.37, "−0.3 to 0 eV": 0.33, "0 to 0.3 eV": 0.37, "0 to 1.5 eV": 0.074}, "shares_at_the_fermi_level_percent": {"V 3d": 80, "Br 4p": 18, "the rest": 1}, "states_at_the_fermi_level_per_eV_per_atom_of_its_element": {"V 3d": 1.49, "Br 4p": 0.11}}, "ground_state": {"method": "r²SCAN+U+rVV10", "program": "our DFT code", "energy_above_hull_meV_per_atom": 43, "magnetic_order": "ferromagnetic", "kind_of_order_is_decided_in_this_method": false}, "notes_on_the_results": {"notes": ["Within 1.5 eV of the Fermi level the density of states, per eV and atom and averaged over about 0.1 eV, is highest (0.93) at −0.70 eV. It stays above half of that from −1.08 to −0.58 eV. Within 1.5 eV of the Fermi level it is lowest (0.000) at +1.25 eV.", "The remaining notes are on the crystal's structure and ground state.", "The crystal's structure is within 0.1 Å of space group P-31m.", "The crystal's relaxation began in space group P-31m with 9 atoms in the primitive cell, and didn't keep that symmetry.", "The magnetic order is undecided, since the lowest states are too close to rank with confidence.", "The electrons with a U may settle in several states, and this is the lowest that a search found in this cell.", "The crystal comes out as a metal with its U, which suits insulators: a U favours moments, and an order of charges or orbitals that would open a gap can be missed."]}, "run_times": {"this_property": ["Our DFT code, r²SCAN+U+rVV10 single point with density of states (9 atoms, 180 k-points, 1,296-point k-mesh for the density of states, spin-polarised): 1.9 min on 16 vCPUs (Intel Xeon)."]}}